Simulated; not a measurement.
{"formula": "LaIr5P2", "space_group": "Immm", "property": "Bader charges", "method": {"name": "r²SCAN, with Bader's analysis of the density", "program": "our DFT code", "known_error": "In our tests on over 100 crystals, our DFT code's and VASP's mean charges of an element differed by 0.01 e in the median, and by about 0.3 e at most, in perchlorates, where our DFT code's match a calculation with all the electrons."}, "notes": ["A Bader charge is not an oxidation state: in a salt it's usually smaller, and in an alloy it also counts how the atoms share the space.", "Our own script averages the atoms' charges, and gives any maximum of the density on a bond between two like atoms of a non-metal or metalloid to those atoms.", "Electrons between the atoms, as in an electride, count as an atom's unless the density has a maximum there.", "The values leave out spin–orbit coupling."], "structure": {"cell": {"a": 3.978, "b": 6.832, "c": 9.378}, "sites": [["La", "2a", 0, 0, 0], ["Ir", "2d", 0.5, 0, 0.5], ["Ir", "8l", 0, 0.2029, 0.3515], ["P", "4j", 0.5, 0, 0.2557]], "relaxed_in": "r²SCAN", "starting_structure": "a calculated one from the Alexandria database"}, "values": {"mean_charges_e": {"La": 1.66, "Ir": -0.36, "P": 0.07}, "mean_basin_volumes_Å3": {"La": 18.4, "Ir": 17.1, "P": 11.8}}, "ground_state": {"method": "r²SCAN", "program": "our DFT code", "energy_above_hull_meV_per_atom": 0, "magnetic_order": "none"}, "run_times": {"this_property": ["Our DFT code, r²SCAN single point with Bader charges (8 atoms, 720 k-points): 38 s on 4 vCPUs (AMD EPYC)."]}}